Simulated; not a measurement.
{"formula": "Ti2MnB2", "space_group": "P4/mbm", "property": "Bader charges", "method": {"name": "r²SCAN, with Bader's analysis of the density", "program": "our DFT code", "known_error": "In our tests on over 100 crystals, our DFT code's and VASP's mean charges of an element differed by 0.01 e in the median, and by about 0.3 e at most, in perchlorates, where our DFT code's match a calculation with all the electrons."}, "notes": ["A Bader charge is not an oxidation state: in a salt it's usually smaller, and in an alloy it also counts how the atoms share the space.", "Our own script averages the atoms' charges, and gives any maximum of the density on a bond between two like atoms of a non-metal or metalloid to those atoms.", "Electrons between the atoms, as in an electride, count as an atom's unless the density has a maximum there."], "values": {"mean_charges_e": {"Ti": 1.47, "Mn": -0.26, "B": -1.34}, "mean_basin_volumes_Å3": {"Ti": 8.6, "Mn": 12.9, "B": 10.8}}, "structure": {"cell": {"a": 5.752, "c": 3.123}, "sites": [["Ti", "4g", 0.1828, 0.6828, 0], ["Mn", "2b", 0, 0, 0.5], ["B", "4h", 0.3907, 0.8907, 0.5]], "relaxed_in": "r²SCAN", "starting_structure": "a calculated one, made by putting other elements into a structure from the Materials Project or the Crystallography Open Database and relaxing it with the learned potential PET-OMat"}, "ground_state": {"method": "r²SCAN", "program": "our DFT code", "energy_above_hull_meV_per_atom": 0, "magnetic_order": "none"}, "run_times": {"this_property": ["Our DFT code, r²SCAN single point with Bader charges (10 atoms, 792 k-points): 26 s on 4 vCPUs (AMD EPYC)."]}}